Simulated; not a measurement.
{"material": "amorphous Y₀.₇Hf₀.₃O₁.₆₅ on InGaAs₂", "family": "amorphous insulators on silicon, germanium and other cubic channels", "design": {"channel": "InGaAs2", "host": "Y", "guest": "Hf", "share": 0.3, "nitrogen": 0}, "what": "one cell of amorphous Y₀.₇Hf₀.₃O₁.₆₅", "formula": "Hf11Y26O61", "method": "Quenched from the melt with the learned potential PET-MAD, which also gave the vibrations, and relaxed with its cell in r²SCAN (our DFT code). The gap with vibrations is from one snapshot, so its difference from the gap at rest is noisy. A gap is at Γ. It passes over one filled level for every 20 anions, and up to as many empty ones that are spread over fewer than ten atoms. The optical permittivity is from r²SCAN in VASP.", "check_against_measurements": {"summary": "This method failed its check, against internal photoemission from one group on 12 channels and photoemission from seven groups on silicon. Between channels, a change in the insulator's conduction edge over the channel's valence edge was 0.68 eV off (root mean square), where 0.5 was allowed and predicting no change gives 0.70. A change of insulator was 0.69 eV off for electrons, against 0.64, and 0.87 for holes, against 0.92. Without silica, both were about twice as far off as predicting no change. Against internal photoemission, the conduction edges of insulators other than silica lay 0.5 eV too low on silicon, on average, and 0.5 eV too high on germanium. Barriers for holes were 0.7 eV too high on average, and Al₂O₃'s and HfO₂'s on silicon 0.9 to 2.3 eV too high. Nine of the alloy channels weren't compared, SiGe among them. The channel's gap, which the barrier for electrons subtracts, is unchecked, as are the density, the permittivity and the bonds.", "properties": {}}, "caveats": ["By our own rule, a cell is partly crystallised if its cations' strongest Bragg peak is over half a perfect crystal's. Glassy ones have 0.15 to 0.4 of it, and some lie between.", "The hybrid's gaps of these glasses can miss those of real films by about 2 eV either way. Silica's is 9.9 eV against a measured 8.9 (Afanas'ev and Stesmans, 2000)."], "quench_ps": 13.8, "partly_crystallised": false, "density_g_cm3": 6.445, "optical_permittivity_zz": 3.941, "gap_ev": {"r2scan": 4.479, "hse06": 5.502, "dielectric_dependent_pbe0": 6.282, "dielectric_dependent_pbe0_with_vibrations": 6.057}, "cations": {"Hf": {"anions_around": 6.273, "median_bond_angstrom": 2.102}, "Y": {"anions_around": 6.577, "median_bond_angstrom": 2.325}}, "largest_force_left_ev_angstrom": 0.04, "structure_from_learned_potential": {"lattice_angstrom": [[11.096, 0.0, 0.0], [0.0, 11.096, 0.0], [0.0, 0.0, 11.096]], "sites_fractional": [["O", 0.0207, 0.9048, 0.3127], ["Y", 0.9384, 0.2838, 0.0199], ["O", 0.0955, 0.2536, 0.6401], ["O", 0.7771, 0.9646, 0.7755], ["Y", 0.7546, 0.5866, 0.5464], ["Y", 0.3963, 0.9672, 0.2301], ["O", 0.0289, 0.6073, 0.8973], ["Y", 0.4406, 0.1384, 0.552], ["O", 0.3614, 0.4985, 0.5117], ["O", 0.7983, 0.6285, 0.1485], ["Hf", 0.6288, 0.2206, 0.0996], ["O", 0.3143, 0.2002, 0.9281], ["O", 0.0283, 0.1606, 0.1501], ["O", 0.3886, 0.4675, 0.8258], ["O", 0.8512, 0.1597, 0.6269], ["Hf", 0.3285, 0.6785, 0.3913], ["Hf", 0.8692, 0.9826, 0.9332], ["Y", 0.825, 0.4435, 0.2664], ["O", 0.2622, 0.9923, 0.8006], ["Y", 0.4123, 0.4399, 0.0889], ["O", 0.7047, 0.107, 0.2277], ["O", 0.9472, 0.6468, 0.6583], ["Y", 0.4834, 0.4033, 0.3797], ["Hf", 0.9532, 0.2618, 0.5218], ["O", 0.6258, 0.0578, 0.5824], ["O", 0.504, 0.7235, 0.4041], ["O", 0.2752, 0.8274, 0.3091], ["O", 0.1634, 0.5005, 0.6667], ["O", 0.7658, 0.3326, 0.1166], ["Y", 0.0746, 0.7594, 0.7533], ["Y", 0.7038, 0.172, 0.7619], ["O", 0.7931, 0.9929, 0.4248], ["Hf", 0.889, 0.6937, 0.9961], ["O", 0.5181, 0.3137, 0.2086], ["O", 0.4157, 0.5602, 0.2551], ["O", 0.1624, 0.6095, 0.3538], ["O", 0.2457, 0.3776, 0.1664], ["O", 0.9855, 0.8416, 0.9081], ["O", 0.6594, 0.5145, 0.3755], ["Y", 0.413, 0.599, 0.6705], ["Y", 0.0478, 0.5659, 0.5055], ["Hf", 0.3953, 0.0291, 0.9289], ["Hf", 0.344, 0.8654, 0.6913], ["O", 0.886, 0.4287, 0.5812], ["O", 0.9894, 0.1095, 0.8991], ["O", 0.5221, 0.0352, 0.373], ["Y", 0.6686, 0.9308, 0.1224], ["O", 0.5069, 0.0634, 0.0767], ["Y", 0.9079, 0.0768, 0.2762], ["Y", 0.1666, 0.2416, 0.2773], ["O", 0.0546, 0.8994, 0.6115], ["O", 0.5477, 0.3322, 0.9689], ["O", 0.3269, 0.9812, 0.5541], ["O", 0.9888, 0.4239, 0.1611], ["O", 0.2735, 0.5882, 0.0332], ["O", 0.8902, 0.6062, 0.3957], ["O", 0.2803, 0.7149, 0.7978], ["Y", 0.6067, 0.8724, 0.472], ["Hf", 0.4391, 0.289, 0.8187], ["O", 0.2273, 0.054, 0.2633], ["O", 0.3277, 0.2551, 0.6783], ["O", 0.7912, 0.5919, 0.8758], ["Hf", 0.2307, 0.3574, 0.5602], ["O", 0.474, 0.8713, 0.863], ["O", 0.0737, 0.3547, 0.8827], ["Y", 0.9337, 0.4713, 0.7753], ["O", 0.7449, 0.7863, 0.5894], ["Hf", 0.6781, 0.14, 0.4147], ["Y", 0.1598, 0.9567, 0.4418], ["O", 0.0414, 0.1282, 0.4241], ["O", 0.5467, 0.5816, 0.0004], ["O", 0.7475, 0.8209, 0.9667], ["O", 0.8838, 0.9419, 0.1184], ["O", 0.7382, 0.112, 0.9749], ["Y", 0.11, 0.9164, 0.1346], ["O", 0.5073, 0.1173, 0.802], ["Y", 0.8673, 0.9584, 0.5997], ["O", 0.5767, 0.2697, 0.4809], ["Y", 0.1991, 0.5089, 0.868], ["O", 0.7961, 0.3534, 0.8585], ["O", 0.7012, 0.8182, 0.2867], ["O", 0.0915, 0.3763, 0.4365], ["O", 0.8296, 0.2566, 0.3772], ["O", 0.2774, 0.7362, 0.5623], ["Y", 0.1502, 0.1698, 0.8071], ["Y", 0.3969, 0.7367, 0.9924], ["Y", 0.1359, 0.5472, 0.1726], ["Y", 0.597, 0.657, 0.2299], ["O", 0.5022, 0.796, 0.6468], ["Hf", 0.6463, 0.4751, 0.8692], ["O", 0.2941, 0.9166, 0.0462], ["O", 0.0262, 0.7243, 0.1296], ["O", 0.3204, 0.2633, 0.4305], ["O", 0.5063, 0.8128, 0.1385], ["Y", 0.6582, 0.7925, 0.7788], ["O", 0.5927, 0.3426, 0.7384], ["Y", 0.8895, 0.7629, 0.279], ["O", 0.6129, 0.587, 0.7188]]}, "structure_after_r2scan": {"lattice_angstrom": [[11.165, 0.051, -0.02], [0.051, 10.851, -0.078], [-0.02, -0.078, 11.169]], "sites_fractional": [["O", 0.0281, 0.9112, 0.314], ["Y", 0.9364, 0.2831, 0.0064], ["O", 0.0774, 0.2404, 0.6313], ["O", 0.783, 0.9712, 0.7709], ["Y", 0.7417, 0.5918, 0.5273], ["Y", 0.4017, 0.9682, 0.228], ["O", 0.0321, 0.6218, 0.8937], ["Y", 0.4338, 0.1344, 0.5493], ["O", 0.3456, 0.4744, 0.5067], ["O", 0.8087, 0.6313, 0.1482], ["Hf", 0.6323, 0.2256, 0.1031], ["O", 0.3128, 0.2071, 0.9298], ["O", 0.0306, 0.1359, 0.1305], ["O", 0.3876, 0.4735, 0.8279], ["O", 0.8207, 0.1613, 0.5918], ["Hf", 0.3479, 0.6589, 0.4058], ["Hf", 0.8646, 0.9873, 0.9319], ["Y", 0.8438, 0.447, 0.262], ["O", 0.2531, 0.99, 0.8062], ["Y", 0.4096, 0.4331, 0.0917], ["O", 0.6994, 0.1087, 0.2307], ["O", 0.9534, 0.6693, 0.6636], ["Y", 0.5065, 0.4187, 0.3835], ["Hf", 0.9386, 0.276, 0.5153], ["O", 0.6201, 0.0385, 0.5775], ["O", 0.5262, 0.6205, 0.488], ["O", 0.4031, 0.8201, 0.3598], ["O", 0.143, 0.4908, 0.6672], ["O", 0.7705, 0.3406, 0.1097], ["Y", 0.0763, 0.7832, 0.7664], ["Y", 0.7011, 0.1764, 0.7536], ["O", 0.7991, 0.9814, 0.409], ["Hf", 0.8966, 0.7001, 0.0006], ["O", 0.5234, 0.3204, 0.212], ["O", 0.4286, 0.5667, 0.2574], ["O", 0.1779, 0.6389, 0.3541], ["O", 0.2584, 0.3827, 0.1942], ["O", 0.9986, 0.8587, 0.9308], ["O", 0.677, 0.5111, 0.3458], ["Y", 0.4339, 0.5872, 0.6621], ["Y", 0.0584, 0.5931, 0.5109], ["Hf", 0.3909, 0.0308, 0.9293], ["Hf", 0.3392, 0.8588, 0.6932], ["O", 0.8717, 0.4392, 0.5822], ["O", 0.9773, 0.1172, 0.8809], ["O", 0.5214, 0.0426, 0.3731], ["Y", 0.6652, 0.9306, 0.1191], ["O", 0.506, 0.0671, 0.0746], ["Y", 0.8995, 0.0838, 0.268], ["Y", 0.156, 0.2409, 0.2665], ["O", 0.0515, 0.9153, 0.6106], ["O", 0.5475, 0.3272, 0.9678], ["O", 0.3183, 0.9781, 0.5614], ["O", 0.0099, 0.4023, 0.1639], ["O", 0.2715, 0.5817, 0.0378], ["O", 0.898, 0.617, 0.3973], ["O", 0.2715, 0.7171, 0.806], ["Y", 0.5798, 0.8601, 0.464], ["Hf", 0.4354, 0.2915, 0.8171], ["O", 0.2253, 0.0377, 0.2608], ["O", 0.3176, 0.2576, 0.6809], ["O", 0.8045, 0.5746, 0.8991], ["Hf", 0.2154, 0.3481, 0.5538], ["O", 0.4688, 0.8704, 0.8605], ["O", 0.0717, 0.3596, 0.8806], ["Y", 0.9352, 0.4821, 0.7695], ["O", 0.7336, 0.7877, 0.5804], ["Hf", 0.68, 0.1348, 0.4244], ["Y", 0.1509, 0.995, 0.4497], ["O", 0.0302, 0.148, 0.4056], ["O", 0.5509, 0.5742, 0.0101], ["O", 0.7506, 0.8224, 0.9554], ["O", 0.8703, 0.9317, 0.1241], ["O", 0.7384, 0.1125, 0.9822], ["Y", 0.1024, 0.928, 0.1273], ["O", 0.5039, 0.1157, 0.7973], ["Y", 0.8583, 0.9494, 0.5892], ["O", 0.5724, 0.2687, 0.4878], ["Y", 0.1984, 0.5171, 0.8614], ["O", 0.7978, 0.3421, 0.8458], ["O", 0.6827, 0.8063, 0.2886], ["O", 0.0782, 0.3935, 0.4345], ["O", 0.8227, 0.2643, 0.3686], ["O", 0.2819, 0.7178, 0.5738], ["Y", 0.1459, 0.1727, 0.8012], ["Y", 0.3933, 0.7327, 0.9871], ["Y", 0.141, 0.5504, 0.1811], ["Y", 0.6088, 0.6442, 0.1974], ["O", 0.4978, 0.8001, 0.6449], ["Hf", 0.6531, 0.4732, 0.8768], ["O", 0.2948, 0.9144, 0.0479], ["O", 0.0278, 0.723, 0.1362], ["O", 0.2813, 0.219, 0.4382], ["O", 0.5095, 0.8103, 0.1242], ["Y", 0.6513, 0.8063, 0.7707], ["O", 0.5862, 0.3504, 0.7377], ["Y", 0.8834, 0.7786, 0.2837], ["O", 0.6213, 0.5992, 0.7429]]}, "run_times": ["r²SCAN and HSE06 on the channel's crystal in our DFT code (8 atoms): 279 s on 16 vCPUs (AMD EPYC).", "melt, quench and vibrations of the glass with PET-MAD, 6 runs (98 atoms): 1,055 to 2,148 s each on 4 vCPUs (AMD EPYC, Intel Xeon).", "r²SCAN relaxation of the glass in our DFT code, 6 runs (98 atoms): 150 to 453 s each on 16 vCPUs (AMD EPYC, Intel Xeon).", "levels of the glass in our DFT code, once with HSE06 and twice with dielectric-dependent PBE0, 6 runs (98 atoms): 297 to 705 s each on 16 vCPUs (AMD EPYC, Intel Xeon).", "melt and quench of the insulator on the channel with PET-MAD, 10 runs (235 atoms): 661 to 1,618 s each on 16 vCPUs (AMD EPYC, Intel Xeon).", "r²SCAN relaxation of the stack in our DFT code, 10 runs (235 atoms): 363 to 950 s each on 16 vCPUs (AMD EPYC, Intel Xeon)."]}